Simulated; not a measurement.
{"formula": "Ba2PtNpO6", "space_group": "C2/m", "property": "electric field gradients and quadrupole couplings", "method": {"name": "r²SCAN+U (U = 1 eV on Np)", "program": "dft", "known_error": "In our tests on 74 crystals, none a known magnet or with a U, 83 quadrupole couplings lay typically 10% from the measured ones, but small ones can be far off, and in four salts with nearly degenerate d orbitals Fe's Mössbauer splittings were mostly 1.6 to 3 times too large."}, "notes": ["The gradients are for atoms at rest. Vzz is the tensor's principal value of largest size. A coupling is the size of eQVzz/h, for the isotope's tabulated quadrupole moment Q (Stone, IAEA, INDC(NDS)-0833, 2021). A site's number counts its element's sites in the structure's order.", "Spin–orbit coupling is left out, which can move the gradients at and beside Pt and Np. In our tests it moved some heavy elements' by next to nothing, and Bi's in Bi₂Se₃ by over half.", "The gradients are those of the magnetic state, whose order, uneven filling of the orbitals or slight distortion can give a site a gradient or an asymmetry that the structure's symmetry forbids. Where it makes a site's atoms differ, the largest is given. An NQR line leaves out the hyperfine field of that order, which would split it.", "The remaining notes are on the crystal's structure and ground state.", "The ground state's moments on neptunium are the spins alone, without the orbital moments that spin–orbit coupling brings. The real moments on neptunium, and their order, may be quite different, or they may vanish.", "r²SCAN+U can choose the wrong magnetic order, or give one to a crystal that really has none."], "caution": "The crystal's structure or ground state is in some doubt; see the notes after the results.", "values": {"sites": {"Ba": {"Vzz_1e21_V_per_m2": -10.3, "asymmetry": 0.24, "isotope": "137Ba", "quadrupole_coupling_size_MHz": 58.6, "highest_NQR_line_MHz": 29.6}, "Pt": {"Vzz_1e21_V_per_m2": null}, "Np": {"Vzz_1e21_V_per_m2": null}, "O1": {"Vzz_1e21_V_per_m2": 2.58, "asymmetry": 0.42, "Vzz_axis": "towards a neighbouring Np", "isotope": "17O", "quadrupole_coupling_size_MHz": 1.6, "highest_NQR_line_MHz": 0.464}, "O2": {"Vzz_1e21_V_per_m2": 8.0, "asymmetry": 0.32, "Vzz_axis": "towards a neighbouring Pt", "isotope": "17O", "quadrupole_coupling_size_MHz": 4.95, "highest_NQR_line_MHz": 1.46}}}, "structure": {"cell": {"a": 11.35, "b": 5.741, "c": 5.446, "beta": 113.21}, "sites": [["Ba", "4i", 0.2341, 0, 0.7164], ["Pt", "2a", 0, 0, 0], ["Np", "2d", 0, 0.5, 0.5], ["O", "4i", 0.3204, 0, 0.2446], ["O", "8j", 0.0595, 0.2406, 0.2923]], "relaxed_in": "r²SCAN+U (U = 1 eV on Np)", "starting_structure": "a calculated one from the Alexandria database"}, "ground_state": {"method": "r²SCAN+U", "program": "dft", "energy_above_hull_meV_per_atom": 38, "magnetic_order": "antiferromagnetic", "kind_of_order_is_decided_in_this_method": false}, "notes_on_the_results": {"notes": ["In 10²¹ V/m², Vzz comes out as +5.77 (asymmetry 0.43) at Pt. That isn't given as a value, since it's what is left of large parts that cancel, on which our codes have disagreed.", "In 10²¹ V/m², Vzz comes out as +36.9 (asymmetry 0.28) at Np. That isn't given as a value, since the f shell may be partly filled, and this calculation can't be relied on for which of its orbitals are filled.", "By Löwdin's projections, O1's p orbital along the axis of Vzz holds 1.50 electrons, and the two across it 1.62 each on average; O2's p orbital along the axis of Vzz holds 1.50 electrons, and the two across it 1.68 each on average. These counts move charge from anions to cations, so they compare only between sites with like neighbours, and to about 0.03 electron. In our tests an imbalance of under 0.2 electron followed the gradient poorly.", "The remaining notes are on the crystal's structure and ground state.", "The magnetic order is undecided, since the lowest states are too close to rank with confidence.", "The gap depends on the order: in r²SCAN+U and on the same k-points, another state, with a net moment of 1.0 μB per formula unit, has a gap that is 0.14 eV narrower.", "The electrons with a U may settle in several states, and this is the lowest that a search found in this cell."]}, "run_times": {"this_property": ["r²SCAN+U single point with electric field gradients (20 atoms, 128 k-points, spin-polarised): 80 s on 16 vCPUs (Intel Xeon).", "r²SCAN+U single point (20 atoms, 128 k-points, spin-polarised): 2.2 min on 16 vCPUs (Intel Xeon).", "Together these used 57 vCPU-minutes."]}}